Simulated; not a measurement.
{"formula": "Sr2Co(OH)6", "space_group": "P2_1/c", "property": "Bader charges", "method": {"name": "r²SCAN+U (U = 2.3 eV on Co), with Bader's analysis of the density", "program": "our DFT code", "known_error": "In our tests on over 100 crystals, our DFT code's and VASP's mean charges of an element differed by 0.01 e in the median, and by about 0.3 e at most, in perchlorates, where our DFT code's match a calculation with all the electrons."}, "notes": ["A Bader charge is not an oxidation state: in a salt it's usually smaller, and in an alloy it also counts how the atoms share the space.", "Our own script averages the atoms' charges, and gives any maximum of the density on a bond between two like atoms of a non-metal or metalloid to those atoms.", "The remaining notes are on the crystal's structure and ground state.", "In our tests on oxides, the gap in r²SCAN with a U missed measured ones by 0.5 eV on average, and was about as often too wide as too narrow.", "r²SCAN+U can choose the wrong magnetic order, or give one to a crystal that really has none."], "structure": {"cell": {"a": 5.726, "b": 6.175, "c": 9.884, "beta": 125.07}, "sites": [["Sr", "4e", 0.2804, 0.0743, 0.7472], ["Co", "2a", 0, 0, 0], ["O", "4e", 0.1438, 0.0295, 0.2494], ["O", "4e", 0.2209, 0.7158, 0.0489], ["O", "4e", 0.3726, 0.2047, 0.0524], ["H", "4e", 0.2993, 0.5722, 0.8128], ["H", "4e", 0.2768, 0.1854, 0.4672], ["H", "4e", 0.3066, 0.7111, -0.0114]], "relaxed_in": "r²SCAN+U (U = 2.3 eV on Co)", "starting_structure": "a measured one from the Crystallography Open Database"}, "values": {"mean_charges_e": {"Sr": 1.66, "Co": 1.38, "O": -1.33, "H": 0.55}, "mean_basin_volumes_Å3": {"Sr": 16.2, "Co": 9.5, "O": 14.7, "H": 2.1}}, "ground_state": {"method": "r²SCAN+U", "program": "our DFT code", "energy_above_hull_meV_per_atom": 0, "magnetic_order": "antiferromagnetic"}, "run_times": {"this_property": ["Our DFT code, r²SCAN+U single point with Bader charges (30 atoms, 140 k-points, spin-polarised): 50 s on 16 vCPUs (AMD EPYC)."]}}